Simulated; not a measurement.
{"formula": "VOF2", "space_group": "P1", "property": "relaxed structure and formation energy", "method": {"name": "r²SCAN+U (U = 1 eV on V)", "program": "dft", "known_error": "On oxides and halides with a U in our tests, it missed measured formation enthalpies by 0.03 eV per atom and volumes by 1% on average. Its competing phases and elements may have used any of our builds. Put on one zero, their energies agreed within 0.13 meV per atom in nine of ten, but about one magnetic run in fifty ended in another state."}, "notes": ["The hull is built from a list of measured and predicted phases of these elements, in the same method. Most of those were relaxed by a learned potential and then loosely by DFT, which in a few left the potential's cell as it was.", "The energies of the metals with a U, and of O₂, F₂ and Cl₂, each have a shift that is fitted to measured formation enthalpies.", "In our tests on fluorides of Cr and Co, the method favoured the metal's higher valence by about 0.2 eV per metal atom, which bears on the energy above the hull.", "A label such as V1 counts that element's sites, in the structure's order.", "The formation energy is relative to V's fitted energy, O₂'s fitted energy and F₂'s fitted energy.", "In our tests on five chlorides and bromides, the gap in r²SCAN with a U was up to 1.5 eV too narrow. We have tested no fluoride, whose gap may be several eV too narrow.", "r²SCAN+U can choose the wrong magnetic order, or give one to a crystal that really has none.", "A U can give moments to a compound with one d electron that really has none, as it does the metal SrVO₃, and VO₂, whose ions really pair."], "caution": "Some of these results are doubtful; see the notes after them.", "values": {"formation_energy_eV_per_atom": -2.86, "energy_above_hull_meV_per_atom": 20, "band_gap_eV": 1.57, "gap_is_direct": true, "least_direct_gap_eV": 1.57, "density_g_per_cm3": 3.5, "volume_Å3_per_atom": 12.43, "magnetic_order": "ferrimagnetic", "kind_of_order_is_decided_in_this_method": true, "net_moment_μB_per_formula_unit": 0.33, "dimensions_of_bonding": 3, "is_polar": true, "nearest_neighbours_Å": {"V–O": 1.61, "V–F": 1.9}, "neighbours": {"V1, V3, V5 and V6": "2 O (1 at 1.61 to 1.64 and 1 at 2.11 to 2.15 Å) and 4 F at 1.90 to 1.95 Å [VO₂F₄ octahedron, uneven bonds, angles 81 to 100°]", "V2 and V4": "2 O (1 at 1.61 to 1.64 and 1 at 1.93 to 1.94 Å) and 4 F at 1.90 to 2.08 Å [VO₂F₄ octahedron, uneven bonds, angles 81 to 99°]", "O1, O2, O3, O4, O5 and O6": "2 V (1 at 1.61 to 1.64 and 1 at 1.93 to 2.15 Å) (155 to 161° apart)", "F1, F2, F3, F4, F5, F6, F7, F8, F9, F10, F11 and F12": "2 V at 1.90 to 2.08 Å (137 to 155° apart)"}, "shortest_distances_of_other_pairs_Å": {"V–V": 3.51}, "lowest_mixture_of_other_formulas": [{"formula": "V4O5F7", "space_group": "P1", "share_of_atoms": 0.5, "formation_energy_eV_per_atom": -2.772, "structure_is_from": "the Materials Project"}, {"formula": "V4O3F9", "space_group": "P1", "share_of_atoms": 0.5, "formation_energy_eV_per_atom": -2.96, "structure_is_from": "the Materials Project"}], "energy_above_that_mixture_meV_per_atom": 5}, "measured": ["Measured on VOF2 (phase not stated): density 3.396 g/cm³ (293 K, pycnometry)."], "structure": {"cell": {"a": 5.104, "b": 5.108, "c": 13.165, "alpha": 89.69, "beta": 90.08, "gamma": 60.35}, "sites": [["V", "1a", 0, 0, 0], ["V", "1a", 0.0109, 0.9877, 0.4968], ["V", "1a", 0.3495, 0.3177, 0.8323], ["V", "1a", 0.3905, 0.3148, 0.3308], ["V", "1a", 0.6599, 0.6745, 0.6651], ["V", "1a", 0.6929, 0.6449, 0.1662], ["O", "1a", 0.2735, 0.1088, 0.9049], ["O", "1a", 0.4526, 0.5998, 0.7386], ["O", "1a", 0.6053, 0.4337, 0.2363], ["O", "1a", 0.6828, 0.0971, 0.4019], ["O", "1a", 0.7948, 0.9225, 0.0744], ["O", "1a", 0.9398, 0.78, 0.5713], ["F", "1a", 0.0252, 0.6051, 0.2444], ["F", "1a", 0.0438, 0.4088, 0.7301], ["F", "1a", 0.0839, 0.6987, 0.8978], ["F", "1a", 0.0962, 0.2673, 0.4041], ["F", "1a", 0.2866, 0.6814, 0.4054], ["F", "1a", 0.3538, 0.9582, 0.5727], ["F", "1a", 0.3864, 0.7363, 0.0626], ["F", "1a", 0.4192, 0.0178, 0.234], ["F", "1a", 0.6338, 0.0113, 0.742], ["F", "1a", 0.6872, 0.2877, 0.9105], ["F", "1a", 0.7537, 0.3688, 0.5643], ["F", "1a", 0.9773, 0.3338, 0.0768]], "relaxed_in": "r²SCAN+U (U = 1 eV on V)", "before_relaxation": {"source": "a calculated one from the Materials Project", "space_group": "P1", "cell": {"a": 5.052, "b": 5.057, "c": 13.163, "alpha": 89.47, "beta": 89.9, "gamma": 60.51}, "sites": [["V", "1a", 0, 0, 0], ["V", "1a", 0.0084, 0.9874, 0.4955], ["V", "1a", 0.3494, 0.3182, 0.8321], ["V", "1a", 0.3915, 0.3151, 0.3296], ["V", "1a", 0.6583, 0.6763, 0.6644], ["V", "1a", 0.6936, 0.6469, 0.1657], ["O", "1a", 0.2791, 0.0983, 0.9058], ["O", "1a", 0.4417, 0.6061, 0.7396], ["O", "1a", 0.6096, 0.4249, 0.2383], ["O", "1a", 0.685, 0.0883, 0.4039], ["O", "1a", 0.783, 0.9277, 0.0752], ["O", "1a", 0.9455, 0.7695, 0.5724], ["F", "1a", 0.0245, 0.6128, 0.2458], ["F", "1a", 0.0399, 0.4012, 0.7314], ["F", "1a", 0.0738, 0.6963, 0.8986], ["F", "1a", 0.0889, 0.2754, 0.4055], ["F", "1a", 0.2951, 0.682, 0.4063], ["F", "1a", 0.3514, 0.9652, 0.5727], ["F", "1a", 0.3836, 0.7242, 0.0635], ["F", "1a", 0.4084, 0.0168, 0.2358], ["F", "1a", 0.6383, 0.0123, 0.7416], ["F", "1a", 0.6868, 0.2939, 0.9103], ["F", "1a", 0.7444, 0.3668, 0.5653], ["F", "1a", 0.9855, 0.3307, 0.0773]]}}, "notes_on_the_results": {"notes": ["DFT reaches this structure both by itself and after a learned potential has taken the relaxation's first steps. No distortion of lower symmetry was looked for, except any that an order of spins or orbitals brings, so the crystal may be unstable against one.", "Through its 2 O and 4 F, each V shares corners with 6 V (V–F/O–V 137 to 161°).", "The crystal lies 20 meV per atom above another structure of this formula, one from our own calculations in space group Cc. That structure has a formation energy of −2.880 eV per atom and 12.3 Å³ per atom, and is listed with 8 atoms in its primitive cell. On its own mesh of k-points, that structure's gap is 1.3 eV in r²SCAN+U (a full calculation may find another magnetic order, and a gap that differs by about 1 eV).", "Occupations of the d shells' natural orbitals, out of 1 for each spin, with U = 1 eV on V: V1, majority 0.98, 0.35, 0.29, 0.28, 0.19 and minority 0.30, 0.22, 0.21, 0.19, 0.08; V2, majority 0.95, 0.35, 0.30, 0.28, 0.21 and minority 0.31, 0.22, 0.21, 0.20, 0.08; V3, majority 0.98, 0.35, 0.29, 0.28, 0.19 and minority 0.31, 0.22, 0.21, 0.19, 0.08; V4, majority 0.95, 0.36, 0.32, 0.27, 0.22 and minority 0.29, 0.21, 0.20, 0.18, 0.09. Other sites are left out.", "The electrons with a U may settle in several states, and this is the lowest that a search found in this cell.", "The band gap is direct, at a point near k = (0.13, −0.38, 0.4). Both edges of the gap belong to the majority spin. The valence bands are as high at the zone-boundary point k = (0, 0.5, 0.5), to within 0.01 eV. The conduction bands are as low at a point near k = (0.17, 0.5, 0.17), to within 0.01 eV. Here k is in the reciprocal axes of the conventional cell."]}, "run_times": {"relaxation_and_ground_state": ["The learned potential PET-OMat, first guess at the structure, which DFT may not use (24 atoms): 10 s on 4 vCPUs (Intel Xeon).", "r²SCAN+U single point, 64 runs (spin-polarised): from 6 s (24 atoms, 24 k-points, light settings) to 2.8 min (48 atoms, 80 k-points) on 16 vCPUs, summing to 28 min.", "r²SCAN+U single point (24 atoms, 24 k-points, light settings): 17 s on 4 vCPUs (Intel Xeon).", "r²SCAN+U search for the lowest filling of the orbitals, 3 runs (24 atoms, 9 k-points, spin-polarised, light settings): 40 s to 2.4 min each on 4 vCPUs (Intel Xeon), summing to 5.3 min.", "r²SCAN+U relaxation, 6 runs (spin-polarised): from 25 s (24 atoms, 24 k-points, 6 steps) to 71 s (24 atoms, 40 k-points, 6 steps) on 16 vCPUs, summing to 4.3 min.", "r²SCAN+U single point with band energies, 2 runs (24 atoms, 160 k-points, spin-polarised): 39 s (bands at 74 k-points) and 1.9 min (bands at 134 k-points) on 16 vCPUs.", "Together these used 9.6 vCPU-hours."]}}